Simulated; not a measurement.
{"formula": "YS2", "space_group": "C2/m", "property": "band gap", "method": {"name": "HSE06, without phonons or spin–orbit coupling, but for the values that name the coupling", "program": "dft", "known_error": "In our tests on 150 semiconductors to which it gave 1 to 4 eV, HSE06 missed the measured gap by 0.3 eV on average, and was up to about 1 eV too narrow in ionic ones."}, "notes": ["HSE06's band edges were sought on its k-mesh, at points where the ground state's bands lie at or near their edges, and where its own levels pointed to a narrower gap. So a place that symmetry doesn't fix is usually taken from those bands, and is only rough.", "Coordinates of k are in the reciprocal axes of the conventional cell."], "structure": {"cell": {"a": 8.836, "b": 4.281, "c": 7.324, "beta": 95.53}, "sites": [["Y", "4i", 0.1779, 0, 0.2216], ["S", "4i", 0.1365, 0, 0.8466], ["S", "4i", 0.3925, 0, 0.5449]], "relaxed_in": "r²SCAN", "starting_structure": "a calculated one from the Open Quantum Materials Database"}, "values": {"band_gap_eV": 2.87, "gap_type": "indirect", "valence_top_at": "near k = (0.89, 0.06, 0.24)", "conduction_bottom_at": "zone-boundary point k = (0, 0, 0.5)", "least_direct_gap_eV": 3.13, "least_direct_gap_at": "near k = (0.91, 0.03, 0.23)", "band_gap_with_spin_orbit_eV": 2.86}, "ground_state": {"method": "r²SCAN", "program": "dft", "energy_above_hull_meV_per_atom": 3, "band_gap_eV": 2.21, "magnetic_order": "none"}, "notes_on_the_results": {"notes": ["The gap with spin–orbit coupling is HSE06's, less the 0.01 eV that the coupling takes from the gap in r²SCAN on this structure."]}, "run_times": {"this_property": ["HSE06 single point with band energies (6 atoms, 72 k-points, bands at 8 k-points): 13 s on 16 vCPUs (AMD EPYC).", "r²SCAN+SOC single point with band energies (6 atoms, 72 k-points, with a search for the band edges over many further k-points): 5 s on 16 vCPUs (AMD EPYC).", "Together these used 4.8 vCPU-minutes.", "Of these, the runs added for a study of the band edges with spin–orbit coupling (methods run: r²SCAN+SOC) used 80 vCPU-seconds.", "A calculation may also rest on runs that weren't added for it."]}}